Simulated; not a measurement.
{"formula": "Mg3Mo2Al18", "space_group": "Fd-3m", "property": "surface energy and work function", "of": {"face": "(1 1 0)", "terminations": ["3 Al, with 2 Al at 0.09 Å beneath it as cut", "Mg2MoAl4, with 3 Al at 1.36 Å beneath it as cut"]}, "method": {"name": "r²SCAN on a slab", "program": "dft", "known_error": "In our r²SCAN tests, work functions were 0.2 eV too low on average and up to 0.7 (37 faces of 16 crystals), and five elements' mean surface energies within 21% of measurement; compounds' are untested."}, "notes": ["The surface stress is rough: in our test on one face of a metal, it went from 0.8 to 1.9 N/m with the mesh and the thickness.", "The cut breaks 26.7 Al–Al (2.70 to 2.96 Å), 17.3 Mg–Al (3.10 to 3.20 Å), 6.7 Mo–Al (2.59 to 2.84 Å) and 1.3 Mg–Mg (3.15 Å) bonds per nm², for the two new faces together.", "The slab's two sides differ, so its energy and stress are their means, and any pair of numbers is in the order of the terminations.", "The slab is bare and stoichiometric. A learned potential (PET-OMat) chose its cut and starting positions, from which r²SCAN relaxed it, with its middle held. A reconstruction may have been missed, and no other thickness was tried."], "values": {"mean_surface_energy_J_per_m2": 1.28, "work_function_eV": [4.17, 4.17], "mean_tensile_surface_stress_averaged_over_directions_N_per_m": 1.5, "outer_atoms_move_out_from_slab_middle_A": [{"Al": -0.09}, {"Mg": -0.16, "Al": {"least": -0.11, "greatest": 0.38}, "Mo": -0.23}]}, "structure": {"origin_choice": 2, "cell": {"a": 14.565}, "sites": [["Mg", "8a", 0.125, 0.125, 0.125], ["Mg", "16c", 0, 0, 0], ["Mo", "16d", 0.5, 0.5, 0.5], ["Al", "48f", 0.4837, 0.125, 0.125], ["Al", "96g", 0.0588, 0.0588, 0.3238]], "relaxed_in": "r²SCAN", "starting_structure": "a calculated one from the Materials Project", "slab": {"atoms": 92, "thickness_A": 10.3, "surface_cell": {"a": 10.3, "b": 14.56, "gamma": 90.0}}}, "ground_state": {"method": "r²SCAN", "program": "dft", "energy_above_hull_meV_per_atom": 0, "magnetic_order": "none"}, "notes_on_the_results": {"notes": ["Another cut of this face gives 1.25 J/m², as the mean of its two sides.", "Another cut of this face gives 1.32 J/m²."]}, "run_times": {"this_property": ["The learned potential PET-OMat, first guess at the structure, which DFT may not use (46 atoms): 10 s on 4 vCPUs (AMD EPYC).", "The learned potential PET-OMat, screening and relaxations of candidate slabs, 4 runs: from 86 s (at most 112 atoms, 1 face) to 5.0 min (at most 200 atoms, 4 faces) on 16 vCPUs (AMD EPYC), summing to 10 min.", "r²SCAN relaxation in a fixed cell, 7 runs (92 atoms, cell with vacuum): from 46 s (16 k-points, 5 steps) to 2.2 min (12 k-points, 9 steps) on 16 vCPUs (AMD EPYC), summing to 9.9 min.", "r²SCAN single point, 10 runs: from 55 s to 2.0 min (both of those: 92 atoms, 36 k-points, cell with vacuum) on 16 vCPUs (AMD EPYC), summing to 14 min.", "Together these used 9.1 vCPU-hours.", "These runs were for 7 cuts of its faces together."]}}